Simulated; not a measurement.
{"formula": "BaPd2Zn2", "space_group": "I4/mmm", "property": "electric field gradients and quadrupole couplings", "method": {"name": "r²SCAN", "program": "our DFT code", "known_error": "In our tests on 74 crystals, 83 quadrupole couplings of various elements lay typically 10% from the measured ones, and within 25% four times in five, though small ones can be far off."}, "notes": ["The gradients are for atoms at rest. Vzz is the tensor's principal value of largest size. A coupling is the size of eQVzz/h, for the isotope's tabulated quadrupole moment Q (Stone, IAEA, INDC(NDS)-0833, 2021).", "The gradient at Pd is what is left of large parts that cancel. In our repeats of gradients over 0.3 × 10²¹ V/m² that passed our other checks, our DFT code's and VASP's sizes differed by over a quarter at 3 of 36 sites of Pd and 12 of 55 of Pt."], "caution": "Some of these results are doubtful; see the notes after them.", "values": {"sites": {"Ba": {"Vzz_1e21_V_per_m2": -9.79, "asymmetry": 0.0, "isotope": "137Ba", "quadrupole_coupling_size_MHz": 55.9, "highest_NQR_line_MHz": 27.9}, "Pd": {"Vzz_1e21_V_per_m2": 7.64, "asymmetry": 0.0, "isotope": "105Pd", "quadrupole_coupling_size_MHz": 122, "highest_NQR_line_MHz": 36.6}, "Zn": {"Vzz_1e21_V_per_m2": -2.77, "asymmetry": 0.0, "Vzz_axis": "along c (towards a neighbouring Zn)", "isotope": "67Zn", "quadrupole_coupling_size_MHz": 8.18, "highest_NQR_line_MHz": 2.45}}}, "structure": {"cell": {"a": 4.505, "c": 10.295}, "sites": [["Ba", "2a", 0, 0, 0], ["Pd", "4d", 0, 0.5, 0.25], ["Zn", "4e", 0, 0, 0.368]], "relaxed_in": "r²SCAN", "starting_structure": "a calculated one from the Alexandria database"}, "ground_state": {"method": "r²SCAN", "program": "our DFT code", "energy_above_hull_meV_per_atom": 49, "magnetic_order": "none"}, "notes_on_the_results": {"notes": ["At Ba and Pd, a coarser mesh of k-points may change the gradient by up to a quarter, or by 0.04 × 10²¹ V/m² where it is small.", "The remaining notes are on the crystal's structure and ground state.", "Another structure of this formula, one from Alexandria in space group Fddd, lies 14 meV per atom below the crystal."]}, "run_times": {"this_property": ["Our DFT code, r²SCAN single point with electric field gradients, 2 runs (5 atoms): 22 s (2,025 k-points) and 53 s (3,888 k-points) on 4 vCPUs (Intel Xeon)."]}}